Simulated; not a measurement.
{"formula": "CaPdTe", "space_group": "P6_3mc", "property": "orbital make-up of the electronic states", "method": {"name": "r²SCAN, with Löwdin's projections of the states", "program": "our DFT code", "known_error": "In our tests on 61 crystals, our DFT code and VASP agreed within 0.05 eV on a centre and 1 point on a share nine times in ten, but another choice of orbitals often changes a share by 10 to 60% of itself, and typically moves a centre by 0.1 eV, or by 0.3 for an early metal's d and 0.7 for a metal's p."}, "notes": ["Our DFT code projects the states on free atoms' orbitals, made orthogonal by Löwdin's method, and our own script averages over energy, so counts and shares are approximate.", "A shell's centre is the mean energy of the middle 80% of its filled states, over all its element's atoms, and its marks are the means around their 10% and 90% points. Its count includes its share of the bonds, so a formally empty shell has one too.", "Energies are from the Fermi level, and states are counted down to −12 eV, or −17 for Te 5s and Te 5p. A shell may have gaps between its marks, so its centre is a mean and needn't be a level. Weight in a distant band can pull a mark far out, and the centre too.", "Densities of states are of both spins, and are converged to about 5%, except beside narrow peaks and in dips. Those at the Fermi level are averaged over about 0.1 eV, so beside a steep edge they take in its tail.", "The rest of the states lies in shells that aren't named, such as most elements' outer s, or in no orbital, as between the atoms. Most metals' empty p shells aren't projected on, so their neighbours' counts and shares take in part of that weight.", "The empty d shell of Ca is projected on for the shares, and not for the counts.", "The d shell of Ca is wide enough to take in part of the neighbours' states, so its weight at the Fermi level can be too high.", "These states are calculated without spin–orbit coupling, which would split Te 5p."], "caution": "The crystal's structure or ground state is in some doubt; see the notes after the results.", "structure": {"cell": {"a": 4.58, "c": 7.958}, "sites": [["Ca", "2a", 0, 0, 0], ["Pd", "2b", "1/3", "2/3", 0.2454], ["Te", "2b", "1/3", "2/3", 0.752]], "relaxed_in": "r²SCAN", "starting_structure": "a calculated one from the Alexandria database"}, "values": {"filled_shells": {"Pd 4d": {"electrons_per_atom": 9.6, "centre_eV": -3.48, "lower_mark_eV": -5.4, "upper_mark_eV": -2.2}, "Te 5s": {"electrons_per_atom": 1.8, "centre_eV": -12.95, "lower_mark_eV": -13.2, "upper_mark_eV": -10.1}, "Te 5p": {"electrons_per_atom": 4.9, "centre_eV": -4.5, "lower_mark_eV": -6.3, "upper_mark_eV": -1.8}}, "states_at_the_fermi_level_per_eV_per_atom": 0.004, "mean_states_per_eV_per_atom_in_ranges_from_the_fermi_level": {"−1.5 to 0 eV": 0.1, "−0.3 to 0 eV": 0.011, "0 to 0.3 eV": 0.01, "0 to 1.5 eV": 0.46}, "shares_at_the_fermi_level_percent": {"Te 5p": 41, "Pd 4d": 29, "Ca 3d": 9, "Te 5s": 8, "the rest": 14}, "states_at_the_fermi_level_per_eV_per_atom_of_its_element": {"Ca 3d": 0.001, "Pd 4d": 0.003, "Te 5s": 0.001, "Te 5p": 0.005}}, "ground_state": {"method": "r²SCAN", "program": "our DFT code", "energy_above_hull_meV_per_atom": 79, "magnetic_order": "none"}, "notes_on_the_results": {"notes": ["Within 1.5 eV of the Fermi level the density of states, per eV and atom and averaged over about 0.1 eV, is highest (0.90) at +0.60 eV. It stays above half of that from +0.38 to +1.08 eV. Within 1.5 eV of the Fermi level it is lowest (0.002) at +0.05 eV.", "The remaining notes are on the crystal's structure and ground state.", "The ground state's bands, in r²SCAN, touch or overlap only slightly, and that functional can close a real gap."]}, "run_times": {"this_property": ["Our DFT code, r²SCAN single point with density of states, 2 runs (6 atoms, 405 k-points, 2,601-point k-mesh for the density of states): 58 to 59 s each on 4 vCPUs.", "Of these, the runs added for the analysis of the shells (methods run: r²SCAN) used 3.9 vCPU-minutes.", "Of these, the runs added for the analysis of the Fermi level (methods run: r²SCAN) used 3.9 vCPU-minutes.", "A calculation may also rest on runs that weren't added for it."]}}